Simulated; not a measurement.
{"formula": "YBS3", "space_group": "P2_1/c", "property": "orbital make-up of the electronic states", "method": {"name": "r²SCAN, with Löwdin's projections of the states", "program": "our DFT code", "known_error": "In our tests on 61 crystals, our DFT code and VASP agreed within 0.05 eV on a centre and 1 point on a share nine times in ten, but another choice of orbitals often changes a share by 10 to 60% of itself, and typically moves a centre by 0.1 eV, or by 0.3 for an early metal's d and 0.7 for a metal's p."}, "notes": ["Our DFT code projects the states on free atoms' orbitals, made orthogonal by Löwdin's method, and our own script averages over energy, so counts and shares are approximate.", "A shell's centre is the mean energy of the middle 80% of its filled states, over all its element's atoms, and its marks are the means around their 10% and 90% points. Its count includes its share of the bonds, so a formally empty shell has one too.", "Energies are from the valence-band top, and states are counted down to −17 eV. A shell may have gaps between its marks, so its centre is a mean and needn't be a level. Weight in a distant band can pull a mark far out, and the centre too.", "The shares of the highest filled and the lowest empty state are means over any states that are degenerate with them. Those within 0.3 eV can differ, since a flatter band nearby can outweigh that state.", "The rest of the states lies in shells that aren't named, such as most elements' outer s, or in no orbital, as between the atoms. Most metals' empty p shells aren't projected on, so their neighbours' counts and shares take in part of that weight.", "The d shell of Y is wide enough to take in part of the neighbours' states, so its weight in the filled states can be too high.", "The remaining notes are on the crystal's structure and ground state.", "The gap in r²SCAN is typically 20 to 30% too narrow, by our tests."], "values": {"filled_shells": {"Y 4d": {"electrons_per_atom": 1.7, "centre_eV": null, "lower_mark_eV": null, "upper_mark_eV": -0.9}, "B 2p": {"electrons_per_atom": 2.3, "centre_eV": null, "lower_mark_eV": null, "upper_mark_eV": -2.1}, "S 3p": {"electrons_per_atom": 4.5, "centre_eV": -2.53, "lower_mark_eV": -5.4, "upper_mark_eV": -0.6}}, "shares_within_0.3_eV_of_the_valence_band_top_percent": {"S 3p": 91, "Y 4d": 5, "B 2p": 1, "the rest": 3}, "shares_within_0.3_eV_of_the_conduction_band_bottom_percent": {"B 2p": 43, "Y 4d": 24, "S 3p": 19, "the rest": 13}, "shares_of_the_highest_filled_state_percent": {"S 3p": 94, "Y 4d": 3, "B 2p": 1, "the rest": 3}, "shares_of_the_lowest_empty_state_percent": {"B 2p": 44, "Y 4d": 22, "S 3p": 17, "the rest": 17}}, "structure": {"cell": {"a": 6.262, "b": 7.133, "c": 10.463, "beta": 124.07}, "sites": [["Y", "4e", 0.2028, 0.1282, 0.2474], ["B", "4e", 0.1972, 0.6521, 0.0936], ["S", "4e", 0.0617, 0.1973, 0.9321], ["S", "4e", 0.2756, 0.6855, 0.9523], ["S", "4e", 0.3843, 0.0041, 0.7551]], "relaxed_in": "r²SCAN", "starting_structure": "a calculated one from the Alexandria database"}, "ground_state": {"method": "r²SCAN", "program": "our DFT code", "energy_above_hull_meV_per_atom": 28, "magnetic_order": "none"}, "notes_on_the_results": {"notes": ["Part of Y 4d lies far down, among the s bands, which pull its lower mark down to −11.6 eV, and can pull its centre too, which comes out at −3.44 eV, so neither is given as a value.", "Part of B 2p lies far down, among the s bands, which pull its lower mark down to −12.6 eV, and can pull its centre too, which comes out at −6.63 eV, so neither is given as a value."]}, "run_times": {"this_property": ["Our DFT code, r²SCAN single point with density of states (20 atoms, 48 k-points, 504-point k-mesh for the density of states): 44 s on 16 vCPUs (AMD EPYC)."]}}